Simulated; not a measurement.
{"formula": "Hf5Si3", "space_group": "P6_3/mcm", "property": "shifts of the vibrations at Γ with pressure", "method": {"name": "harmonic modes at Γ, from force constants by perturbation theory in r²SCAN, in cells with 2% less and more volume, with the shape and atoms relaxed", "program": "The DFT code, with our own scripts for the modes and their slopes", "known_error": "In our only test on a metal, Sb, the slope was nearly twice the measured one, while in 14 insulators without moments, half of 62 measured slopes, all under 10 cm⁻¹ per GPa, were met within 0.4."}, "notes": ["A Grüneisen parameter is −d ln ν/d ln V, and a slope is that times the frequency over the bulk modulus, both at zero pressure and 0 K.", "In our tests, two codes' Grüneisen parameters differed by up to 0.15 for lines above 170 cm⁻¹, and mostly by up to 0.4 for those from 90 to 150, and none under 90 was compared. For a line near 90 cm⁻¹ that pressure softens fast, they were −5.9 and −4.4.", "The k-points can move a metal's low modes far: in our tests a denser mesh raised one by half in one metal, and made a large imaginary one real in another.", "The values leave out spin–orbit coupling."], "caution": "Some of these results are doubtful; see the notes after them.", "structure": {"cell": {"a": 7.863, "c": 5.479}, "sites": [["Hf", "4d", "1/3", "2/3", 0], ["Hf", "6g", 0.2529, 0, 0.25], ["Si", "6g", 0.6096, 0, 0.25]], "relaxed_in": "r²SCAN", "starting_structure": "a calculated one from the Materials Project"}, "values": {"highest_mode_slope_cm-1_per_GPa": 3.8, "highest_mode_gruneisen_parameter": 1.47, "least_gruneisen_parameter_of_modes_from_50_cm-1": 0.3, "modes": [{"frequency_cm-1": 80, "symmetry": "E1g", "allowed_in": "Raman", "gruneisen_parameter": 0.3, "slope_cm-1_per_GPa": 0.2, "kinetic_energy_and_motion": "Hf 89%"}, {"frequency_cm-1": 96, "symmetry": "E2g", "allowed_in": "Raman", "gruneisen_parameter": 1.1, "slope_cm-1_per_GPa": 0.7, "kinetic_energy_and_motion": "Hf 100%"}, {"frequency_cm-1": 98, "symmetry": "E2u", "allowed_in": "neither Raman nor infrared", "gruneisen_parameter": 2.2, "slope_cm-1_per_GPa": 1.4, "kinetic_energy_and_motion": "Hf 97%"}, {"frequency_cm-1": 110, "symmetry": "B2g", "allowed_in": "neither Raman nor infrared", "gruneisen_parameter": 2.2, "slope_cm-1_per_GPa": 1.7, "kinetic_energy_and_motion": "Hf 98%"}, {"frequency_cm-1": 110, "symmetry": "B1u", "allowed_in": "neither Raman nor infrared", "gruneisen_parameter": 1.8, "slope_cm-1_per_GPa": 1.4, "kinetic_energy_and_motion": "Hf 97%"}, {"frequency_cm-1": 115, "symmetry": "A2u", "allowed_in": "infrared", "gruneisen_parameter": 1.4, "slope_cm-1_per_GPa": 1.1, "kinetic_energy_and_motion": "Hf 99%"}, {"frequency_cm-1": 117, "symmetry": "B1g", "allowed_in": "neither Raman nor infrared", "gruneisen_parameter": 1.4, "slope_cm-1_per_GPa": 1.1, "kinetic_energy_and_motion": "Hf 100%"}, {"frequency_cm-1": 119, "symmetry": "E1g", "allowed_in": "Raman", "gruneisen_parameter": 1.1, "slope_cm-1_per_GPa": 0.9, "kinetic_energy_and_motion": "Hf 95%"}, {"frequency_cm-1": 120, "symmetry": "E2g", "allowed_in": "Raman", "gruneisen_parameter": 1.2, "slope_cm-1_per_GPa": 1.0, "kinetic_energy_and_motion": "Hf 94%"}, {"frequency_cm-1": 121, "symmetry": "A1g", "allowed_in": "Raman", "gruneisen_parameter": 1.7, "slope_cm-1_per_GPa": 1.4, "kinetic_energy_and_motion": "Hf 98%"}, {"frequency_cm-1": 122, "symmetry": "E1u", "allowed_in": "infrared", "gruneisen_parameter": 1.4, "slope_cm-1_per_GPa": 1.2, "kinetic_energy_and_motion": "Hf 99%"}, {"frequency_cm-1": 139, "symmetry": "A2g", "allowed_in": "neither Raman nor infrared", "gruneisen_parameter": 1.4, "slope_cm-1_per_GPa": 1.3, "kinetic_energy_and_motion": "Hf 96%"}, {"frequency_cm-1": 142, "symmetry": "E2u", "allowed_in": "neither Raman nor infrared", "gruneisen_parameter": 1.4, "slope_cm-1_per_GPa": 1.4, "kinetic_energy_and_motion": "Hf 99%"}, {"frequency_cm-1": 142, "symmetry": "B2u", "allowed_in": "neither Raman nor infrared", "gruneisen_parameter": 1.6, "slope_cm-1_per_GPa": 1.5, "kinetic_energy_and_motion": "Hf 97%"}, {"frequency_cm-1": 143, "symmetry": "E1u", "allowed_in": "infrared", "gruneisen_parameter": 1.6, "slope_cm-1_per_GPa": 1.6, "kinetic_energy_and_motion": "Hf 97%"}, {"frequency_cm-1": 145, "symmetry": "E2g", "allowed_in": "Raman", "gruneisen_parameter": 1.7, "slope_cm-1_per_GPa": 1.7, "kinetic_energy_and_motion": "Hf 98%"}, {"frequency_cm-1": 226, "symmetry": "A2g", "allowed_in": "neither Raman nor infrared", "gruneisen_parameter": 1.14, "slope_cm-1_per_GPa": 1.8, "kinetic_energy_and_motion": "Hf 96%"}, {"frequency_cm-1": 234, "symmetry": "B1u", "allowed_in": "neither Raman nor infrared", "gruneisen_parameter": 1.33, "slope_cm-1_per_GPa": 2.1, "kinetic_energy_and_motion": "Hf 99%"}, {"frequency_cm-1": 247, "symmetry": "A2u", "allowed_in": "infrared", "gruneisen_parameter": 1.96, "slope_cm-1_per_GPa": 3.3, "kinetic_energy_and_motion": "Si 91%; stretches Hf–Si"}, {"frequency_cm-1": 263, "symmetry": "E1g", "allowed_in": "Raman", "gruneisen_parameter": 1.56, "slope_cm-1_per_GPa": 2.8, "kinetic_energy_and_motion": "Si 84%, Hf 16%; stretches Hf–Si"}, {"frequency_cm-1": 264, "symmetry": "E2u", "allowed_in": "neither Raman nor infrared", "gruneisen_parameter": 1.62, "slope_cm-1_per_GPa": 2.9, "kinetic_energy_and_motion": "Si 97%; stretches Hf–Si"}, {"frequency_cm-1": 269, "symmetry": "B2g", "allowed_in": "neither Raman nor infrared", "gruneisen_parameter": 1.21, "slope_cm-1_per_GPa": 2.2, "kinetic_energy_and_motion": "Si 98%; stretches Hf–Si"}, {"frequency_cm-1": 327, "symmetry": "A1g", "allowed_in": "Raman", "gruneisen_parameter": 1.28, "slope_cm-1_per_GPa": 2.9, "kinetic_energy_and_motion": "Si 98%; stretches Hf–Si"}, {"frequency_cm-1": 333, "symmetry": "B1u", "allowed_in": "neither Raman nor infrared", "gruneisen_parameter": 1.28, "slope_cm-1_per_GPa": 2.9, "kinetic_energy_and_motion": "Si 96%; stretches Hf–Si"}, {"frequency_cm-1": 335, "symmetry": "E1u", "allowed_in": "infrared", "gruneisen_parameter": 1.41, "slope_cm-1_per_GPa": 3.2, "kinetic_energy_and_motion": "Si 92%; stretches Hf–Si"}, {"frequency_cm-1": 337, "symmetry": "E2g", "allowed_in": "Raman", "gruneisen_parameter": 1.29, "slope_cm-1_per_GPa": 3.0, "kinetic_energy_and_motion": "Si 93%; stretches Hf–Si"}, {"frequency_cm-1": 361, "symmetry": "E1u", "allowed_in": "infrared", "gruneisen_parameter": 1.5, "slope_cm-1_per_GPa": 3.7, "kinetic_energy_and_motion": "Si 96%; stretches Hf–Si"}, {"frequency_cm-1": 374, "symmetry": "A2g", "allowed_in": "neither Raman nor infrared", "gruneisen_parameter": 1.64, "slope_cm-1_per_GPa": 4.2, "kinetic_energy_and_motion": "Si 91%; stretches Hf–Si"}, {"frequency_cm-1": 375, "symmetry": "E2g", "allowed_in": "Raman", "gruneisen_parameter": 1.44, "slope_cm-1_per_GPa": 3.7, "kinetic_energy_and_motion": "Si 98%; stretches Hf–Si"}, {"frequency_cm-1": 376, "symmetry": "B2u", "allowed_in": "neither Raman nor infrared", "gruneisen_parameter": 1.47, "slope_cm-1_per_GPa": 3.8, "kinetic_energy_and_motion": "Si 97%; stretches Hf–Si"}], "bulk_modulus_GPa": 147, "percent_change_of_axes_for_1_percent_of_volume": {"a": 0.31, "c": 0.39}}, "ground_state": {"method": "r²SCAN", "program": "dft", "energy_above_hull_meV_per_atom": 38, "magnetic_order": "none"}, "notes_on_the_results": {"notes": ["If it's really a metal, free electrons largely hide the infrared lines.", "A separate calculation of its harmonic spectrum, by frozen waves, found no imaginary mode at its own wavevectors."]}, "run_times": {"this_property": ["r²SCAN relaxation in a fixed cell, 5 runs (16 atoms, 441 k-points): from 15 s (1 step) to 34 s (4 steps) on 16 vCPUs (AMD EPYC), summing to 2.0 min.", "r²SCAN DFPT Γ-point phonons with their ground state, 3 runs (16 atoms, 441 k-points): 43 to 52 min each on 16 vCPUs (AMD EPYC), summing to 2.3 h.", "Together these used 38 vCPU-hours."]}}